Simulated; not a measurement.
{"formula": "Sc2VGaN", "space_group": "P4/mmm", "property": "altermagnetism and spin splitting", "method": {"name": "r²SCAN", "program": "dft", "known_error": "Its classing of a given order agreed with a second analysis for all 137 antiferromagnets in our tests, so it is as sure as the calculated order and structure."}, "notes": ["In the calculated order, spins are opposed in all of the V–V pairs at 4.04 Å and in none at 4.36 Å. The real crystal's pattern can be another.", "The remaining notes are on the crystal's structure and ground state.", "r²SCAN can give a metal moments that are too large, or that the real one lacks, and can choose the wrong order."], "structure": {"cell": {"a": 4.358, "c": 4.045}, "sites": [["Sc", "2e", 0, 0.5, 0.5], ["V", "1a", 0, 0, 0], ["Ga", "1c", 0.5, 0.5, 0], ["N", "1b", 0, 0, 0.5]], "relaxed_in": "r²SCAN", "starting_structure": "a calculated one from the Alexandria database"}, "values": {"is_altermagnet": false, "largest_spin_moment_within_a_sphere_μB": 1.57}, "ground_state": {"method": "r²SCAN", "program": "dft", "energy_above_hull_meV_per_atom": 72, "magnetic_order": "antiferromagnetic"}, "notes_on_the_results": {"notes": ["It isn't an altermagnet, since a translation takes one spin's atoms to the other's, which makes the two spins' bands the same at every k-point. None of the orders that were searched is one."]}}